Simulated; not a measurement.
{"formula": "Cu6Zn3As4S12", "space_group": "R3", "property": "band gap under pressure", "method": {"name": "r²SCAN, from cells of slightly less and more volume with the shape and atoms relaxed, at 0 K", "program": "dft", "known_error": "In our tests of r²SCAN on nine mostly stiff crystals without moments, the gap's dE/d ln V was on average 1.0 eV from the measured one and its dE/dP 7 meV per GPa, though a soft crystal's error per GPa can be many times that."}, "notes": ["The remaining notes are on the crystal's structure and ground state.", "r²SCAN puts Cu's and Ag's filled d levels too high, so such a compound's gap is typically 0.6 to 1.1 eV too narrow, and can close."], "structure": {"cell": {"a": 13.43, "c": 9.141}, "sites": [["Cu", "9b", 0.037, 0.592, 0], ["Cu", "9b", 0.0526, 0.1674, 0.6776], ["Zn", "9b", 0.1067, 0.3584, 0.9963], ["As", "3a", 0, 0, 0.3121], ["As", "9b", 0.1629, 0.1168, 0.9969], ["S", "9b", 0.0311, 0.5977, 0.7501], ["S", "9b", 0.0453, 0.1694, 0.4274], ["S", "9b", 0.1052, 0.3551, 0.7393], ["S", "9b", 0.1921, 0.1317, 0.7541]], "relaxed_in": "r²SCAN", "starting_structure": "a calculated one from the Materials Cloud three-dimensional crystals database, as copied in the data set Massive Atomic Diversity"}, "values": {"gap_slope_with_pressure_meV_per_GPa": 17.9, "gap_slope_with_log_volume_eV": -1.24, "least_direct_gap_slope_with_log_volume_eV": -3.46, "hydrostatic_bulk_modulus_GPa": 69.2}, "ground_state": {"method": "r²SCAN", "program": "dft", "energy_above_hull_meV_per_atom": 32, "band_gap_eV": 0.92, "magnetic_order": "none"}, "notes_on_the_results": {"notes": ["With 2% less and more volume (steps of 0.02 in ln V), and the shape and atoms relaxed, the pressure changes by +1.44 and −1.32 GPa, which is a bulk modulus of 69.2 GPa. Each 1% of volume changes a by 0.33% and c by 0.33%.", "The r²SCAN gap changes by +25 meV when squeezed and by −25 meV when stretched, so dE/d ln V is −1.24 eV and dE/dP is 17.9 meV per GPa.", "The least direct gap changes by +71 meV when squeezed and by −68 meV when stretched, so its dE/d ln V is −3.46 eV and its dE/dP is 50.0 meV per GPa."]}, "run_times": {"this_property": ["r²SCAN relaxation in a fixed cell, 5 runs (25 atoms, 100 k-points): from 30 s (1 step) to 67 s (4 steps) on 16 vCPUs (AMD EPYC), summing to 4.3 min.", "r²SCAN single point with band energies, 3 runs (25 atoms, bands at 29 k-points): from 20 s (3×3×3 k-mesh) to 30 s (4×4×4 k-mesh) on 16 vCPUs (AMD EPYC), summing to 71 s.", "Together these used 87 vCPU-minutes."]}}